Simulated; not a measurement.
{"step": "Ir(CH2CHCHCH2)(Cp)* → Ir(cyclo[CCHCHCHCH])(CH2CHCHCH2)* + H*", "abbreviations": {"Cp": "cyclopentadienyl, C5H5"}, "face": "Ir(111)", "about": "Part of a network of reactions for the thermal atomic layer deposition of Ir on itself. The slab was cut from the crystal at rev-vdW-DF2's lattice (a = 3.859 Å), and is 11.1 Å thick, with its lowest 67% of atoms held. In rev-vdW-DF2's tests of this slab with Cl, CO and an adatom, a finer k-mesh than the energies' moved an energy of adsorption by up to 0.02 eV (1.0%), a wider cell (where the site was the same) by 0.05 eV (2.3%), and more held layers by 0.06 eV (2.9%), where the percentages are of those energies' mean size.", "method": "Plane-wave PAW DFT in our DFT code. rev-vdW-DF2 made the structures and vibrations, from starts that learned potentials proposed, and r²SCAN+rVV10, optB88-vdW and RPBE are single points on those structures. optB88-vdW is close kin to rev-vdW-DF2, so their agreement shows little, and RPBE has no dispersion, so it binds large fragments too weakly. A star marks what is adsorbed. Each fragment is alone in its cell on a clean face, where a film that grows is crowded and rough. Energies are electronic, with no zero-point energy unless they say so. The slab is Ir150, with its lowest 100 atoms held, in a cell of 1.61 nm² by 30 Å, with a dipole correction. Its k-mesh is 2×2 shifted for structures and 3×3 shifted for energies, which are extrapolated from a Gaussian smearing of 0.2 eV. Each energy had a search for lower electronic states. rev-vdW-DF2's also tested for a magnet, and the other methods have spin only where it found one. Wavenumbers are with the slab held still, so by the reduced mass the stretch of a bond to one of its atoms is too low, by up to about half where that atom is much the lighter. Reactants and products are each at their lowest found, and apart, from runs that aren't among those timed here. For a metal complex that any cycle doses, a whole silane, H2, O2, O3 and N2O, that is only among the forms in which it lands from the gas. Free molecules and solids were relaxed in rev-vdW-DF2 too, in cells and meshes of their own, and each method has one cutoff for them and the slab. Atoms count as bonded within 1.22 times the sum of their covalent radii plus 0.1 Å, and hollows of different stacking aren't told apart.", "search": "The learned potential PET-MAD began 18 scans and 40 guesses with the bonds half made, and refined the lowest, which it also tried at 24 other places. Another learned potential climbed from 32 copies of the lowest tops. DFT tried 3 of the lowest paths, and a lower one may exist. Moves between sites and conformers are taken to be faster than the step. One calculator jumped between all these structures, which is the likely cause of any warning on its trajectory's energy.", "known_errors": ["Against 15 barriers of small molecules on Ru, Rh, Ir and NiAl, derived from measurements (three are those of functionals that match molecular beams, one of them RPBE), the mean absolute error was 0.41 eV (46% of the mean size) in rev-vdW-DF2, 0.50 (55%) in r²SCAN+rVV10, 0.35 (39%) in optB88-vdW and 0.16 (18%) in RPBE. On average rev-vdW-DF2 put the 7 from the gas 0.56 eV (77%) too low, the 5 splittings on the surface 0.29 eV (31%) too low and the 3 recombinations 0.28 eV (22%) too high. In rev-vdW-DF2, 29 differences between them of over 0.2 eV (0.87 on average) were 58% off, and 86% had the right sign. So rev-vdW-DF2 missed our pass mark (0.2 eV and 25%, with differences under 50% off and 85% right in sign). RPBE met it. Trends between faces are barely tested. No measured case had a halogen, a precursor or a large ligand, or was on Mo or a silicide.", "In all 26 whole reactions that were checked against tabulated enthalpies (of metal halides, carbonyls and RuO₄), all four methods put the way from the gaseous precursor to the film too far uphill, by a mean 1.6 to 1.9 eV a molecule (47% to 57% of the mean size). Their spread doesn't show this error, and how it's shared among the steps is unknown.", "A random 162 steps were searched again on PET-MAD alone, about three times as hard and from another seed. In rev-vdW-DF2 its top was over 0.1 eV lower (about 14% of a typical barrier) in 24, and that much higher in 11. Only 10 of the lower ones were converged saddles that lead to the products, and those were at most 0.5 eV lower.", "As a test of the program alone, VASP made r²SCAN+rVV10 single points on the same structures for 1099 steps of smaller fragments without spin. Its barriers differed from our DFT code's by a mean 0.004 eV (0.6% of their mean size), and by at most 0.03."], "outcome": "The top is a saddle that was converged on DFT's forces, with a negative curvature along its mode. DFT relaxations from its two sides gave the structures before and after it. Those could stop at 0.05 eV/Å, so either may be a shelf and no true minimum.", "reaction_energy_eV": {"rev-vdW-DF2": -3.13, "r²SCAN+rVV10": -3.57, "optB88-vdW": -2.9, "RPBE": -1.72, "range": "1.85 eV, 65% of their mean size (0.67 eV without RPBE)", "signs": "agree"}, "in_rev-vdW-DF2": {"apart": {"Ir(CH2CHCHCH2)(Cp)*": "C to 1 Ir", "Ir(cyclo[CCHCHCHCH])(CH2CHCHCH2)*": "Ir to 3 Ir; C to 1 Ir (×8)", "H*": "H to 1 Ir"}, "along_the_path": {"before": {"eV_against_the_top_on_the_structures_mesh": -0.34, "parting_C12–H13_Å": 1.09, "bonded": "C to 1 Ir"}, "top": {"eV_against_the_top_on_the_structures_mesh": 0.0, "parting_C12–H13_Å": 1.38, "bonded": "C to 1 Ir (×3); H to 1 Ir"}, "after": {"eV_against_the_top_on_the_structures_mesh": -0.64, "parting_C12–H13_Å": 2.91, "bonded": "C to 2 Ir; H to 3 Ir; C to 1 Ir (×2)"}}, "at_the_top": {"bonds_to_the_slab_Å": {"C12–Ir(s)": [2.09], "H13–Ir(s)": [1.71], "C14–Ir(s)": [2.38], "C20–Ir(s)": [2.37]}, "own_bonds_Å": {"Ir1–C2": 2.12, "Ir1–C5": 2.14, "C2–C5": 1.44, "Ir1–C7": 2.14, "C5–C7": 1.43, "Ir1–C9": 2.12, "C7–C9": 1.44, "Ir1–C12": 2.33, "C12–H13": 1.38, "Ir1–C14": 2.3, "C12–C14": 1.48, "Ir1–C16": 2.22, "C14–C16": 1.45, "Ir1–C18": 2.22, "C16–C18": 1.42, "Ir1–C20": 2.31, "C12–C20": 1.48, "C18–C20": 1.45}, "bader_charge_e": 0.18, "bader_charges_e": {"Ir1": 0.53, "C2": -0.09, "C5": -0.08, "C7": -0.08, "C9": -0.09, "C12": -0.21, "C14": -0.17, "C16": -0.08, "C18": -0.08, "C20": -0.17}, "work_function_eV": {"clean": 5.75, "with_it": 4.47}, "d_band_centre_of_the_bonded_atoms_when_clean_eV": -2.13, "largest_move_of_a_slab_atom_Å": 0.16, "wavenumbers_cm-1": "483i 28 31 40 60 69 122 140 189 198 302 318 338 363 403 432 458 474 513 524 585 668 757 761 792 794 802 813 823 872 887 926 931 933 968 975 999 1021 1039 1045 1050 1088 1145 1170 1232 1271 1326 1355 1384 1410 1446 1459 1738 3012 3014 3067 3078 3086 3088 3091 3093 3141 3153", "structure_Å": "Ir1 0.00 0.00 4.16; C2 -1.33 -0.53 5.72; H3 -1.00 -0.14 6.69; H4 -2.40 -0.38 5.54; C5 -0.74 -1.73 5.18; H6 -1.31 -2.49 4.65; C7 0.69 -1.77 5.15; H8 1.21 -2.55 4.60; C9 1.37 -0.60 5.66; H10 1.10 -0.19 6.64; H11 2.43 -0.50 5.43; C12 0.00 0.09 1.83; H13 0.00 -1.28 1.87; C14 1.18 0.81 2.36; H15 2.19 0.40 2.40; C16 0.70 1.88 3.22; H17 1.34 2.61 3.71; C18 -0.71 1.88 3.22; H19 -1.36 2.60 3.71; C20 -1.19 0.81 2.35; H21 -2.19 0.39 2.40; Ir(s) 0.00 -1.17 0.16; Ir(s) 1.41 1.27 0.04; Ir(s) -1.42 1.27 0.04"}}, "notes": ["Ir(CH2CHCHCH2)(Cp)* is taken as it lands from the gas, with no full bond from its Ir to the slab. A form with one may be much lower, and may be the one in which it lands on another face.", "Whatever has over nine atoms other than H is in a wider cell than the rest. Each energy is taken against its own cell's clean slab.", "In RPBE the reactant lies above the free molecule at this structure, so that method's rates here mean little."], "doubts": ["Some of these results are doubtful; see the notes after them."], "notes_on_the_results": {"doubts": ["Ir(cyclo[CCHCHCHCH])(CH2CHCHCH2)* has a ring that lies on the slab, and holds its Ir by only one carbon, so it's well on the way to splitting."]}, "run_times": ["a search for a fragment's poses with the learned potential PET-MAD (171 atoms): 1,483 s on 16 vCPUs (Intel Xeon).", "a search for a step's saddles with the learned potential PET-MAD (171 atoms): 3,348 s on 16 vCPUs (Intel Xeon).", "rev-vdW-DF2 search for a saddle and its ends in our DFT code, with the learned potential PET-MAD choosing the steps, 2 runs (171 atoms): 2,847 to 16,524 s each on 16 vCPUs (Intel Xeon).", "rev-vdW-DF2 relaxation of a slab in our DFT code (150 atoms): 177 s on 16 vCPUs (AMD EPYC).", "a run of our DFT code that needed more memory, 2 runs (150 to 171 atoms): 260 to 314 s each on 16 vCPUs (AMD EPYC).", "rev-vdW-DF2 single point on a slab in our DFT code, with a search for lower electronic states, 2 runs (150 to 171 atoms): 899 to 962 s each on 32 vCPUs (AMD EPYC, Intel Xeon).", "r²SCAN+rVV10 single point on a slab in our DFT code, with a search for lower electronic states, 2 runs (150 to 171 atoms): 475 to 627 s each on 16 vCPUs (AMD EPYC).", "optB88-vdW single point on a slab in our DFT code, with a search for lower electronic states, 2 runs (150 to 171 atoms): 189 to 287 s each on 16 vCPUs (AMD EPYC, Intel Xeon).", "RPBE single point on a slab in our DFT code, with a search for lower electronic states, 2 runs (150 to 171 atoms): 123 to 241 s each on 16 vCPUs (AMD EPYC, Intel Xeon).", "rev-vdW-DF2 single point on a slab in our DFT code, with a search for lower electronic states (150 atoms): 111 s on 16 vCPUs (AMD EPYC).", "searches for saddles and their ends with a learned potential, and not DFT (171 atoms): 15 s on one shared H100.", "rev-vdW-DF2 force constants of an adsorbate by finite differences in our DFT code, 4 runs (171 atoms): 1,936 to 3,099 s each on 16 vCPUs (AMD EPYC, Intel Xeon)."]}